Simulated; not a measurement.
{"formula": "C12H24CaCl2N6O7", "space_group": "C2", "property": "electronic permittivity and Born charges", "method": {"name": "HSE06 perturbation theory, with the ions held, on the structure from r²SCAN+rVV10", "program": "dft", "known_error": "In our tests of HSE06 on 19 crystals without moments, the electronic permittivity was typically 2% from the measured one, and at worst 35% too low, but no tested crystal was molecular or hydrogen-bonded."}, "notes": ["The indices and the reflectance, at normal incidence, hold well below the gap and above the vibrations, and the polarisability is by Clausius and Mossotti's relation. A single permittivity is a mean over directions, and the single index and the reflectance follow from the mean electronic permittivity. The principal indices are listed lowest first, and the birefringence is their spread.", "Tensors have x along a and y in the plane of a and b, and a Born tensor is that of the atom at its site's listed position, with a row for each direction of the field. An element's sites are numbered in the structure's order.", "The structure's stability wasn't tested in HSE06.", "The remaining notes are on the crystal's structure and ground state.", "The gap in r²SCAN+rVV10 is typically 20 to 30% too narrow, by our tests."], "values": {"electronic_permittivity": 2.49, "refractive_index": 1.58, "principal_refractive_indices": [1.511, 1.598, 1.62], "birefringence": 0.11, "reflectance_below_the_gap": 0.05, "electronic_polarisability_Å3_per_formula_unit": 39.1, "electronic_permittivity_tensor": [[2.54, 0, -0.15], [0, 2.55, 0], [-0.15, 0, 2.37]], "born_charges_e": [{"site": "Ca", "mean": 2.56, "tensor": [[2.77, 0, -0.11], [0, 2.68, 0], [-0.24, 0, 2.24]]}, {"site": "C1", "mean": 1.7, "tensor": [[1.05, -0.19, -0.97], [-0.07, 2.6, -0.64], [-0.72, -0.52, 1.47]]}, {"site": "C2", "mean": 0.2, "tensor": [[-0.03, 0.26, 0.14], [0.21, 0.22, -0.38], [0.2, -0.46, 0.4]]}, {"site": "C3", "mean": 0.12, "tensor": [[0.18, -0.16, 0.13], [0, 0.16, -0.05], [-0.04, 0.07, 0.01]]}, {"site": "C4", "mean": 0.1, "tensor": [[0.08, 0.11, -0.16], [-0.1, 0.16, 0.31], [-0.18, 0.14, 0.06]]}, {"site": "C5", "mean": 0.26, "tensor": [[0.7, 0.23, -0.05], [0.27, 0.06, -0.05], [-0.09, -0.06, 0.01]]}, {"site": "C6", "mean": -0.04, "tensor": [[0.13, 0.27, -0.29], [-0.07, -0.2, -0.01], [-0.03, -0.11, -0.06]]}, {"site": "O1", "mean": -0.96, "tensor": [[-1.02, 0, -0.07], [0, -0.92, 0], [0.07, 0, -0.96]]}, {"site": "O2", "mean": -1.44, "tensor": [[-1.08, 0.37, 0.29], [0.52, -2.31, -0.05], [0.16, 0.22, -0.92]]}, {"site": "O3", "mean": -1.45, "tensor": [[-1.28, -0.39, 0.5], [-0.54, -1.69, 0.71], [0.61, 0.48, -1.38]]}, {"site": "O4", "mean": -1.15, "tensor": [[-0.92, 0.08, -0.01], [0, -1.41, -0.11], [-0.04, -0.01, -1.11]]}, {"site": "N1", "mean": -0.79, "tensor": [[-0.81, -0.31, 0], [-0.35, -0.79, 0.04], [0.08, 0.01, -0.76]]}, {"site": "N2", "mean": -0.75, "tensor": [[-1.01, -0.3, 0.1], [-0.35, -0.8, 0.02], [0.03, -0.07, -0.45]]}, {"site": "N3", "mean": -0.52, "tensor": [[-1.05, -0.04, 0.38], [0.08, -0.19, -0.07], [0.22, -0.04, -0.31]]}, {"site": "H1", "mean": 0.47, "tensor": [[0.56, 0.19, -0.04], [0.2, 0.42, -0.07], [-0.08, -0.1, 0.41]]}, {"site": "H2", "mean": 0.43, "tensor": [[0.58, 0.03, 0.12], [0.03, 0.35, -0.05], [0.13, -0.01, 0.35]]}, {"site": "H3", "mean": 0.06, "tensor": [[0.08, -0.07, 0.02], [-0.04, 0.08, -0.03], [-0.01, 0, 0.02]]}, {"site": "H4", "mean": 0.54, "tensor": [[0.39, 0.12, -0.01], [0.15, 0.79, -0.27], [-0.03, -0.34, 0.44]]}, {"site": "H5", "mean": 0.59, "tensor": [[0.35, -0.19, -0.11], [-0.16, 0.94, 0.43], [-0.08, 0.42, 0.49]]}, {"site": "H6", "mean": 0.47, "tensor": [[0.37, -0.08, -0.18], [-0.05, 0.23, 0.07], [-0.27, 0.16, 0.81]]}, {"site": "H7", "mean": 0.71, "tensor": [[0.82, 0.68, 0.1], [0.73, 1.1, 0.11], [0.07, 0.11, 0.21]]}, {"site": "H8", "mean": 0.53, "tensor": [[0.91, 0.07, -0.22], [0.1, 0.3, 0.03], [-0.2, 0.02, 0.39]]}, {"site": "H9", "mean": 0.01, "tensor": [[0.03, 0.02, 0.07], [0.02, 0.04, 0.06], [0.08, 0.08, -0.03]]}, {"site": "H10", "mean": 0.2, "tensor": [[0.21, 0, 0.02], [0.04, 0.17, 0.1], [0, 0.06, 0.2]]}, {"site": "H11", "mean": 0.03, "tensor": [[-0.01, 0, -0.02], [0, -0.04, -0.02], [-0.02, -0.05, 0.15]]}, {"site": "H12", "mean": 0.16, "tensor": [[0.13, 0.04, 0.04], [0.04, 0.16, -0.05], [0.07, -0.03, 0.2]]}, {"site": "Cl", "mean": -1.23, "tensor": [[-1.23, -0.1, 0.26], [-0.08, -1.23, -0.02], [0.23, 0.04, -1.23]]}]}, "structure": {"cell": {"a": 20.561, "b": 5.013, "c": 10.651, "beta": 115.81}, "sites": [["Ca", "2a", 0, 0.0121, 0], ["C", "4c", 0.0766, 0.517, 0.9199], ["C", "4c", 0.1001, 0.3854, 0.8168], ["C", "4c", 0.1806, 0.3201, 0.8939], ["C", "4c", 0.2122, 0.1959, 0.8061], ["C", "4c", 0.2255, 0.9084, 0.6684], ["C", "4c", 0.2278, 0.7715, 0.21], ["O", "2b", 0, 0.9851, 0.5], ["O", "4c", 0.064, 0.763, 0.9063], ["O", "4c", 0.0743, 0.3689, 0.0126], ["O", "4c", 0.0872, 0.9511, 0.2351], ["N", "4c", 0.0858, 0.5665, 0.6979], ["N", "4c", 0.1836, 0.9678, 0.7298], ["N", "4c", 0.2205, 0.5866, 0.2977], ["H", "4c", 0.0324, 0.1024, 0.4816], ["H", "4c", 0.0339, 0.6364, 0.6564], ["H", "4c", 0.0692, 0.2021, 0.7764], ["H", "4c", 0.0779, 0.8033, 0.2846], ["H", "4c", 0.0941, 0.1069, 0.2951], ["H", "4c", 0.0928, 0.4735, 0.6183], ["H", "4c", 0.1208, 0.7352, 0.7238], ["H", "4c", 0.1793, 0.5769, 0.3261], ["H", "4c", 0.1856, 0.1873, 0.9791], ["H", "4c", 0.1898, 0.9322, 0.1671], ["H", "4c", 0.2101, 0.5024, 0.9412], ["H", "4c", 0.2182, 0.7405, 0.6002], ["Cl", "4c", 0.0919, 0.4408, 0.4113]], "relaxed_in": "r²SCAN+rVV10", "starting_structure": "a measured one from the Crystallography Open Database"}, "ground_state": {"method": "r²SCAN+rVV10", "program": "dft", "energy_above_hull_meV_per_atom": 126, "magnetic_order": "none"}, "run_times": {"this_property": ["HSE06 single point (52 atoms, 9 k-points): 15 s on 16 vCPUs (AMD EPYC).", "HSE06 DFPT permittivity and Born charges with their ground state (52 atoms, 9 k-points, further k-points of its own for the field's response): 1.9 min on 32 vCPUs (Intel Xeon).", "Together these used 65 vCPU-minutes."]}}